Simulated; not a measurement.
{"formula": "MgCd2As2", "space_group": "P-3m1", "property": "relaxed structure and formation energy", "method": {"name": "r²SCAN", "program": "dft", "known_error": "On compounds other than oxides and halides in our tests, it missed measured formation enthalpies by 0.06 eV per atom and volumes by 1.6% on average. Its competing phases and elements may have used any of our builds. Put on one zero, their energies agreed within 0.13 meV per atom in nine of ten, but about one magnetic run in fifty ended in another state."}, "notes": ["A learned potential took the relaxation's first steps, and DFT finished it. No distortion of lower symmetry was looked for, except any that an order of spins or orbitals brings, so the crystal may be unstable against one.", "The hull is built from a list of measured and predicted phases of these elements, in the same method. Most of those were relaxed by a learned potential and then loosely by DFT, which in a few left the potential's cell as it was.", "The formation energy is relative to hcp Mg, hcp Cd and black As (not its usual form).", "Our list of phases has no other structure of this formula, so none was compared."], "caution": "Some of these results are doubtful; see the notes after them.", "structure": {"cell": {"a": 4.3, "c": 6.964}, "sites": [["Mg", "1a", 0, 0, 0], ["Cd", "2d", "1/3", "2/3", 0.3706], ["As", "2d", "1/3", "2/3", 0.7842]], "relaxed_in": "r²SCAN", "before_relaxation": {"source": "a calculated one from the Alexandria database", "space_group": "P-3m1", "cell": {"a": 4.348, "c": 6.993}, "sites": [["Mg", "1a", 0, 0, 0], ["Cd", "2d", "1/3", "2/3", 0.3702], ["As", "2d", "1/3", "2/3", 0.7879]]}}, "values": {"formation_energy_eV_per_atom": -0.342, "energy_above_hull_meV_per_atom": 44, "cohesive_energy_eV_per_atom": 2.26, "band_gap_eV": 0.38, "gap_is_direct": false, "least_direct_gap_eV": 0.44, "density_g_per_cm3": 5.94, "volume_Å3_per_atom": 22.31, "magnetic_order": "none", "dimensions_of_bonding": 3, "is_polar": false, "nearest_neighbours_Å": {"Cd–As": 2.71, "Mg–As": 2.9}, "neighbours": {"Mg": "6 As at 2.90 Å [MgAs₆ octahedron, angles 84 to 96°]", "Cd": "4 As (3 at 2.71 and 1 at 2.88 Å) and 3 Cd at 3.07 Å [CdAs₄ tetrahedron, angles 105 to 113°]", "As": "4 Cd (3 at 2.71 and 1 at 2.88 Å) and 3 Mg at 2.90 Å"}, "shortest_distances_of_other_pairs_Å": {"Mg–Cd": 3.58}, "lowest_mixture_of_other_formulas": [{"formula": "Cd3As2", "space_group": "I4_1/acd", "share_of_atoms": 0.667, "formation_energy_eV_per_atom": -0.182, "structure_is_from": "the Materials Project"}, {"formula": "Mg3As2", "space_group": "Ia-3", "share_of_atoms": 0.333, "formation_energy_eV_per_atom": -0.794, "structure_is_from": "the Materials Project"}], "energy_above_that_mixture_meV_per_atom": 44}, "notes_on_the_results": {"notes": ["With a gap as narrow as this crystal's, r²SCAN can put the wrong valley lowest, as it does in Ge.", "Through its 6 As, Mg shares edges with 6 Mg and 6 Cd, and corners with 12 Cd. Through its 4 As, Cd shares edges with 3 Mg and 3 Cd, and corners with 6 Mg and 6 Cd (Cd–As–Cd 105°).", "The relaxed crystal is itself among the listed phases, one built by analogy with a form of CaCd₂As₂.", "No moments survive from a start with parallel spins.", "The band gap is indirect, from a point near k = (0.05, 0.05, 0) to Γ. At their nearest, the two edges' k-points lie 0.14 Å⁻¹ apart. The least direct gap lies at Γ. Here k is in the reciprocal axes of the conventional cell.", "In r²SCAN, a gap as narrow as this crystal's is often half the real one, or less."]}, "run_times": {"relaxation_and_ground_state": ["The learned potential PET-MAD, first guess at the structure, which DFT may not use (5 atoms): 12 s on 4 vCPUs (Intel Xeon).", "r²SCAN single point, 3 runs (5 atoms): from 10 s (576 k-points) to 15 s (108 k-points, spin-polarised) on 4 vCPUs (Intel Xeon), summing to 35 s.", "r²SCAN relaxation (5 atoms, 240 k-points, 5 steps): 12 s on 4 vCPUs (Intel Xeon).", "r²SCAN single point with band energies, 2 runs (5 atoms, 243 k-points): 9 s (bands at 39 k-points) and 13 s (bands at 142 k-points) on 4 vCPUs (Intel Xeon).", "Together these used 5.4 vCPU-minutes."]}}